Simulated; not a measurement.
{"formula": "RbNi(CN)2Cl", "space_group": "I4/mmm", "property": "refractive index and optical absorption", "method": {"name": "r²SCAN by independent particles, moved to HSE06's gap, without excitons, local fields, phonons or spin–orbit coupling", "program": "dft", "known_error": "We have no test on magnets, and in our tests on 54 other crystals with direct gaps over 1.2 eV, it missed the refractive index measured below the gap by 3% on average."}, "notes": ["In a magnet one shift for all transitions is crude, and those within an ion's own shell, which colour many such crystals, are missing.", "The onsets share the error of HSE06's gap. In our tests on 44 magnetic insulators of 3d metals, HSE06 missed the measured gap, mostly an edge of absorption, by 0.7 eV on average, and was usually too wide.", "The remaining notes are on the crystal's structure and ground state.", "r²SCAN can choose the wrong magnetic order, or give one to a crystal that really has none."], "caution": "Some of these results are doubtful; see the notes after them.", "values": {"refractive_index_at_long_wavelengths": 1.73, "electronic_permittivity": 2.98, "refractive_index_at_589_nm": 1.76, "refractive_index_at_589_nm_by_polarisation": {"across c": 1.77, "along c": 1.76}, "birefringence_at_long_wavelengths": 0.04, "birefringence_at_589_nm": 0.011, "abbe_number": 26, "onset_of_direct_absorption_at_1_per_μm_eV": 4.21, "onset_above_band_gap_eV": 0.29, "onset_of_direct_absorption_at_10_per_μm_eV": 4.21, "direct_absorption_at_589_nm_per_μm": 0, "efficiency_of_an_ideal_solar_cell_0.5_μm_thick_by_direct_absorption_percent": 0.0}, "structure": {"cell": {"a": 7.054, "c": 10.958}, "sites": [["Rb", "4d", 0, 0.5, 0.25], ["Ni", "2a", 0, 0, 0], ["Ni", "2b", 0, 0, 0.5], ["C", "8h", 0.1827, 0.1827, 0], ["N", "8h", 0.2991, 0.2991, 0], ["Cl", "4e", 0, 0, 0.2745]], "relaxed_in": "r²SCAN", "starting_structure": "a calculated one from the Materials Project"}, "ground_state": {"method": "r²SCAN", "program": "dft", "energy_above_hull_meV_per_atom": 178, "magnetic_order": "antiferromagnetic"}, "notes_on_the_results": {"notes": ["Every transition is moved up by 2.02 eV, which makes the least direct gap 4.21 eV, as in HSE06. The band gap in HSE06 is 3.92 eV, and without phonons nothing is absorbed between the two.", "The transition across r²SCAN's least direct gap is weak: its Kane energy 2|p|²/m is 0.61 eV, as a mean over polarisations (0.01 across c and 1.8 along c). The first transition at that point whose mean Kane energy is 1 eV or more lies 2.24 eV higher. But absorption is strong just above that gap, so the transition across the least direct gap doesn't describe the edge.", "The polarisations' onsets lie close together: their spread, from where one reaches 1 per μm to where all do, is 0.03 eV.", "Up to 11 eV, the mean ε₂, smoothed, has 6 peaks, of which the lowest in energy and the most prominent are 0.83 at 5.7 eV, 2.4 at 6.8 eV, 4.5 at 9.7 eV and 3.5 at 10.4 eV.", "The order of its spins splits polarisations that the given structure makes alike, so the spread of the onsets is unsure, and the birefringence may owe something to that order.", "The remaining notes are on the crystal's structure and ground state.", "Without a U, the gap in r²SCAN of a compound with moments on an open d shell can be several times too narrow."]}, "run_times": {"this_property": ["HSE06 single point with band energies (28 atoms, 15 k-points, bands at 5 k-points, spin-polarised): 84 s on 16 vCPUs (AMD EPYC).", "r²SCAN single point with independent-particle optics, 2 runs (28 atoms, 108 k-points, spin-polarised): 50 s (1 k-point for the optics, 65 empty bands) and 21 min (126 empty bands) on 16 vCPUs (AMD EPYC).", "Together these used 6.1 vCPU-hours."]}}